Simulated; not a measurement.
{"formula": "La6InGa5", "space_group": "Immm", "property": "orbital make-up of the electronic states", "method": {"name": "r²SCAN, with Löwdin's projections of the states", "program": "our DFT code", "known_error": "In our tests on 61 crystals, our DFT code and VASP agreed within 0.05 eV on a centre and 1 point on a share nine times in ten, but another choice of orbitals often changes a share by 10 to 60% of itself, and typically moves a centre by 0.1 eV, or by 0.3 for an early metal's d and 0.7 for a metal's p."}, "notes": ["Our DFT code projects the states on free atoms' orbitals, made orthogonal by Löwdin's method, and our own script averages over energy, so counts and shares are approximate.", "A shell's centre is the mean energy of the middle 80% of its filled states, over all its element's atoms, and its marks are the means around their 10% and 90% points. Its count includes its share of the bonds, so a formally empty shell has one too.", "Energies are from the Fermi level, and states are counted down to −12 eV, or −17 for La 5d, In 5s, In 5p, Ga 4s and Ga 4p. A shell may have gaps between its marks, so its centre is a mean and needn't be a level. Weight in a distant band can pull a mark far out, and the centre too.", "Densities of states are of both spins, and are converged to about 5%, except beside narrow peaks and in dips. Those at the Fermi level are averaged over about 0.1 eV, so beside a steep edge they take in its tail.", "The rest of the states lies in shells that aren't named, such as most elements' outer s, or in no orbital, as between the atoms. Most metals' empty p shells aren't projected on, so their neighbours' counts and shares take in part of that weight.", "The d shell of La is wide enough to take in part of the neighbours' states, so its weight in the filled states and at the Fermi level can be too high.", "The f shell of La is empty in the free atom, so its count is mixed in from other states, and its weight in the filled states and at the Fermi level depends much on the projection.", "These states are calculated without spin–orbit coupling, which would split In 5p."], "structure": {"cell": {"a": 5.387, "b": 7.594, "c": 16.162}, "sites": [["La", "4g", 0, 0.2603, 0], ["La", "8l", 0, 0.2451, 0.3293], ["In", "2b", 0, 0.5, 0.5], ["Ga", "2c", 0.5, 0.5, 0], ["Ga", "4i", 0, 0, 0.1606], ["Ga", "4j", 0.5, 0, 0.3322]], "relaxed_in": "r²SCAN", "starting_structure": "a calculated one from the Alexandria database"}, "values": {"filled_shells": {"La 5d": {"electrons_per_atom": 2.2, "centre_eV": -1.88, "lower_mark_eV": -5.8, "upper_mark_eV": -0.3}, "La 4f": {"electrons_per_atom": 0.2, "centre_eV": -0.99, "lower_mark_eV": -3.5, "upper_mark_eV": -0.2}, "In 5s": {"electrons_per_atom": 1.2, "centre_eV": -5.37, "lower_mark_eV": -6.3, "upper_mark_eV": -3.5}, "In 5p": {"electrons_per_atom": 1.8, "centre_eV": -1.51, "lower_mark_eV": -3.9, "upper_mark_eV": -0.4}, "Ga 4s": {"electrons_per_atom": 1.2, "centre_eV": -5.86, "lower_mark_eV": -6.6, "upper_mark_eV": -4.2}, "Ga 4p": {"electrons_per_atom": 1.9, "centre_eV": -1.4, "lower_mark_eV": -3.2, "upper_mark_eV": -0.4}}, "states_at_the_fermi_level_per_eV_per_atom": 0.43, "mean_states_per_eV_per_atom_in_ranges_from_the_fermi_level": {"−1.5 to 0 eV": 0.76, "−0.3 to 0 eV": 0.73, "0 to 0.3 eV": 0.33, "0 to 1.5 eV": 1.09}, "shares_at_the_fermi_level_percent": {"La 5d": 60, "Ga 4p": 23, "La 4f": 7, "In 5p": 4, "Ga 4s": 3, "In 5s": 1, "the rest": 3}, "states_at_the_fermi_level_per_eV_per_atom_of_its_element": {"La 5d": 0.52, "La 4f": 0.062, "In 5s": 0.034, "In 5p": 0.2, "Ga 4s": 0.031, "Ga 4p": 0.24}}, "ground_state": {"method": "r²SCAN", "program": "our DFT code", "energy_above_hull_meV_per_atom": 68, "magnetic_order": "none"}, "notes_on_the_results": {"notes": ["Within 1.5 eV of the Fermi level the density of states, per eV and atom and averaged over about 0.1 eV, is highest (2.04) at +0.95 eV. Within 1.5 eV of the Fermi level it is lowest (0.31) at +0.25 eV."]}, "run_times": {"this_property": ["Our DFT code, r²SCAN single point with density of states (12 atoms, 7×7×7 k-mesh, 13×13×13 k-mesh for the density of states): 83 s on 16 vCPUs (AMD EPYC)."]}}